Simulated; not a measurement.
{"fragment": "OH", "formula": "HO", "covered_by": "O*, 10 in the cell, or 9.1 a nm²", "face": "Ir(211)", "about": "Part of a network of reactions for the thermal atomic layer deposition of Ir on itself. The slab was cut from the crystal at rev-vdW-DF2's lattice (a = 3.859 Å), and is 8.5 Å thick, with its lowest 50% of atoms held. It has (111) terraces three atoms wide, between (100) steps. In rev-vdW-DF2's tests of this slab with Cl, CO and an adatom, a finer k-mesh than the energies' moved an energy of adsorption by up to 0.008 eV (0.4%), a wider cell (where the site was the same) by 0.009 eV (0.5%), and more held layers by 0.02 eV (1.2%), where the percentages are of those energies' mean size.", "method": "Plane-wave PAW DFT in our DFT code. rev-vdW-DF2 made the structures and vibrations, from starts that learned potentials proposed, and r²SCAN+rVV10, optB88-vdW and RPBE are single points on those structures. optB88-vdW is close kin to rev-vdW-DF2, so their agreement shows little. RPBE has no dispersion, so it binds large fragments too weakly, to the slab and to each other. A star marks what is adsorbed. Energies are electronic, with no zero-point energy unless they say so. PET-MAD ran with D3 dispersion. The slab is Ir72, with its lowest 36 atoms held, in a cell of 1.09 nm² by 25 Å, with a dipole correction. Its k-mesh is 2×2 shifted for structures and 3×3 shifted for energies, which are extrapolated from a Gaussian smearing of 0.2 eV. Each energy had a search for lower electronic states. rev-vdW-DF2's also tested for a magnet, and the other methods have spin only where it found one. In a bond or a structure the slab's atoms are marked (s) and the layer's (l), and z is from the slab's highest atom under the layer alone. Atoms count as bonded within 1.22 times the sum of their covalent radii plus 0.1 Å, and hollows of different stacking aren't told apart. Wavenumbers are with the slab held still, so by the reduced mass the stretch of a bond to one of its atoms is too low, by up to about half where that atom is much the lighter. The layer is held still too, so the stretch of a heavy atom's bond to one of its light atoms can be several times too low. The layer's copies are spectators, and whatever the equation names is added to them. Every structure has that same count, which stay whole on the slab but are arranged anew, and its energy is taken against the layer alone, as its own search arranged it, which needn't be the lowest way. What is added can squeeze the spectators into the rest of a small cell, which can cost more than on a wide face at this coverage. Only a metal atom that is added, bare or in a complex, may bond to spectators, and not if one of its ligands is their like. Any other bond to one counts as another species, and so as another step. Whether such a layer would form, or last at a process's temperature, isn't tested here.", "the_layer_alone_in_rev-vdW-DF2": {"copies_by_their_bonds": {"O to 2 Ir": 6, "O to 3 Ir": 4}}, "known_errors": ["Against 9 binding energies of H, O and small molecules on Ru, Rh and Ir, derived from measurements, the mean absolute error was 0.33 eV (29% of the mean size) in rev-vdW-DF2, 0.49 (43%) in r²SCAN+rVV10, 0.33 (29%) in optB88-vdW and 0.29 (25%) in RPBE. In rev-vdW-DF2, all of them were too strong. RPBE's error is mostly that of NH₃ and two alkanes, which it binds too weakly or not at all. In rev-vdW-DF2, 7 differences between them of over 0.2 eV (0.61 on average) were 25% off, and 100% had the right sign. So rev-vdW-DF2 missed our pass mark (0.2 eV and 25%, with differences under 50% off and 85% right in sign). Trends between faces are barely tested. No measured case had a halogen, a precursor or a large ligand, or was on Mo or a compound.", "That check is of clean faces. Among spectators only two values were checked, water's binding among O on Ru and CO's barrier to burning among O on Rh (with 0.44 of a layer, against the measured 0.5), and the mean absolute error was 0.18 eV (20% of the mean size) in rev-vdW-DF2, 0.33 (37%) in r²SCAN+rVV10, 0.18 (21%) in optB88-vdW and 0.27 (30%) in RPBE. These are too few for a pass.", "A lower arrangement may exist. A fragment that is no step's reactant has seldom had such a start.", "Of 161 random states and tops on covered faces, a search twice as long from another seed found one lower by over 0.1 eV for 29 (18%), by 1.12 eV at most, and only a higher one for 25. It found one for 1 of the 2 that had none.", "In 14 random cases with no spin in the narrower cells, VASP's r²SCAN+rVV10 gave the saddles' heights over their two ends within 0.008 eV of this program's on average (1.0% of their mean size), and 0.04 eV at worst."], "search": "The learned potential PET-MAD relaxed 68 starts, and then 32 changes to the lowest. Some were set aside, as it bonded to a spectator (19 starts). Another learned potential relaxed the lowest again. DFT relaxed 4 of the proposed structures.", "reaction": "H2O(g) → OH* + 0.5 H2(g)", "its_energy_eV": {"covered": {"rev-vdW-DF2": 0.16, "r²SCAN+rVV10": -0.07, "optB88-vdW": 0.11, "RPBE": 0.7, "range": "0.77 eV, 296% of their mean size (0.23 eV without RPBE)", "signs": "differ"}, "clean": {"rev-vdW-DF2": -0.68, "r²SCAN+rVV10": -0.83, "optB88-vdW": -0.71, "RPBE": -0.3}}, "rise_from_the_clean_face_eV": {"rev-vdW-DF2": 0.84, "r²SCAN+rVV10": 0.75, "optB88-vdW": 0.82, "RPBE": 0.99, "range": "0.24 eV, 28% of their mean size (0.09 eV without RPBE)", "signs": "agree"}, "in_rev-vdW-DF2": {"bonded": "O to 2 Ir", "bonded_on_the_clean_face": "O to 2 Ir", "bonds_to_the_slab_Å": {"O1–Ir(s)": [2.07, 2.08]}, "own_bonds_Å": {"O1–H2": 0.98}, "bader_charge_e": -0.33, "bader_charges_e": {"O1": -0.91, "H2": 0.58}, "work_function_eV": {"the_layer_alone": 6.91, "with_it": 6.69}, "wavenumbers_cm-1": "136 396 460 773 840 3539", "to_the_nearest_spectators_Å": ["H2–O(l) 2.48", "O1–O(l) 2.76", "O1–O(l) 2.81"], "structure_Å": "O1 0.00 0.00 1.40; H2 0.56 0.80 1.53; Ir(s) -1.44 0.41 -0.03; Ir(s) 0.79 -1.27 -0.02; O(l) 0.80 2.90 0.24; O(l) -2.18 1.67 1.24; O(l) 2.20 -1.73 1.19"}, "run_times": ["a search for a fragment's layers with the learned potential PET-MAD (94 atoms): 4,144 s on 16 vCPUs (AMD EPYC).", "anneals by molecular dynamics, and relaxations with a learned potential, and not DFT (82 atoms): 104 s on one shared H100.", "relaxations with a learned potential, and not DFT, 2 runs (82 to 84 atoms): 1 to 2 s each on one shared H100.", "rev-vdW-DF2 relaxation of a slab in our DFT code, 9 runs (82 to 84 atoms): 72 to 282 s each on 16 vCPUs (AMD EPYC, Intel Xeon).", "rev-vdW-DF2 single point on a slab in our DFT code, with a search for lower electronic states, 3 runs (82 to 84 atoms): 83 to 669 s each on 16 vCPUs (AMD EPYC, Intel Xeon).", "a search for a fragment's poses with the learned potential PET-MAD (74 atoms): 89 s on 16 vCPUs (AMD EPYC).", "a search for a fragment's poses among spectators with the learned potential PET-MAD (84 atoms): 283 s on 16 vCPUs (AMD EPYC).", "r²SCAN+rVV10 single point on a slab in our DFT code, with a search for lower electronic states, 2 runs (82 to 84 atoms): 148 to 410 s each on 16 vCPUs (AMD EPYC, Intel Xeon).", "optB88-vdW single point on a slab in our DFT code, with a search for lower electronic states, 2 runs (82 to 84 atoms): 52 to 163 s each on 16 vCPUs (AMD EPYC, Intel Xeon).", "RPBE single point on a slab in our DFT code, with a search for lower electronic states, 2 runs (82 to 84 atoms): 38 to 52 s each on 16 vCPUs (AMD EPYC).", "rev-vdW-DF2 force constants of an adsorbate by finite differences in our DFT code (84 atoms): 395 s on 16 vCPUs (Intel Xeon)."]}